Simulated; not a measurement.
{"what": "Modifying a surface, as before an etch: added O, on bare W(110)", "coverage": "1 O atom in the cell, which is 1.2 per nm², or 1/12 for each (1×1) cell of the unreconstructed face", "series": "The coverage changes, through 1, 3, 4, 6, 9, 12, 18 and 24 in the cell.", "method": "Plane-wave PAW DFT in our DFT code, with a smooth cutoff centred on 570 eV, a shifted 4×4 mesh, a dipole correction, and Gaussian smearing of 0.2 eV, extrapolated to zero. Slabs and gases were relaxed in r²SCAN+rVV10. RPBE and rev-vdW-DF2 are single points on the r²SCAN+rVV10 structures and lattice, and of those only rev-vdW-DF2 has dispersion. The cell keeps the untreated lattice, so a modified layer can be strained. Energies have no zero-point, thermal or spin–orbit terms, and none is a barrier. Each slab's energy had a search for lower electronic states, spin-polarised ones included. Each gas is the lowest of a few shapes, in each functional's own lowest spin, which needn't be the measured ground state.", "starting_surface": "W₆₀, over 84.8 Å². The slab was cut from the bulk crystal, with 5 atomic layers. The lowest 2 are held at the bulk's places.", "search": "Basin hopping with short anneals, on the learned potentials PET-MAD-XS and PET-MAD-S (1.6), which have no spin, tried 6,378 structures, with the added atoms on the surface, in its bonds and beneath it. The lowest structures with other added elements were also tried here, first on a learned potential. The surface's own atoms could move, but none was added or lost. A structure didn't count if a molecule had come off, if two like added atoms had bonded, if one lay among the held atoms, or if it stood over 6 Å above the starting top. DFT calculated 3 of them and relaxed 3, with PET-MAD-S choosing the optimiser's steps. DFT ranked them without spin, apart from the few that had a search for lower states. The lowest in this cell needn't be the real surface's form, nor one that it can reach.", "known_errors": "This kind's check against measurements passed for structures, and missed for energies and levels. In r²SCAN+rVV10, 25 bond lengths of adatoms on metals, Si and Ge were off by a mean 1.3% (0.03 Å), and the commonest site was right in all 30 layers, though for I on Ni(100) the lowest structure was a rebuilt one, and not the measured overlayer. It overbound H, O, Cl and I on metals by a mean 12% of the bond to the free atom (0.41 eV in 14 cases, against a mark of 8%), and by 28% in the four with a halogen. On those 14, rev-vdW-DF2 erred by 12% and RPBE by 5%. They take the lowest calculated coverage, which can be below the measured one. In r²SCAN+rVV10, eight changes of a work function, ionisation energy or electron affinity were off by a mean 38% (0.51 eV, against a mark of 25%), and 11 of 12 measured signs were right. The largest error was 87% (2.6 eV), for O on diamond, where the search found a rebuilt layer that the real surface needn't have. Against nine measured enthalpies of reactions among main-group gases, the bare electronic energies were off by a mean 2% (0.16 eV) in r²SCAN+rVV10, 8% in RPBE, 5% in rev-vdW-DF2 and 2% in HSE06. Against four of tungsten's fluorides, which also lack spin–orbit coupling, r²SCAN+rVV10 overbound by a mean 7% (0.9 eV). Removal energies haven't been checked against measurements, and aren't etch rates. They can jump by several eV between coverages, with how well the hole heals. Of about 1,600 whose remaining atoms another calculation also reached, a fifth were over 10% lower with the rest in its lowest known form. RPBE's removal energies can be far below the others'. In one test each on Si, TiN and HfO₂, relaxing the slabs in RPBE at its own volume raised them by 1, 5 and 19% (up to 0.65 eV), which closed under a fifth of that difference. A second search, twice as hard and from another seed, ended over 0.05 eV a cell above or below the first in 3 of 78 plain overlayers, and in 33 of 76 rebuilt layers. Those 33 differed by a median 3% of the mean reaction energy (0.04 eV), and four by over 10%. On the same structures and one k-point, VASP differed from our DFT code by a mean 0.7% in both 173 reaction energies (0.01 eV) and 100 removal energies (0.03 eV).", "lowest_structure_in_r²SCAN+rVV10": "The added atoms lie on the surface, and break none of its back bonds.", "reaction_energies_eV (negative is downhill)": [{"reaction": "1/2 O₂(g) → O(surface)", "mean_from_the_starting_surface": {"r²SCAN+rVV10": -4.49, "RPBE": -3.81, "rev-vdW-DF2": -4.31}, "methods_on_its_sign": "they agree"}, {"reaction": "O(g) → O(surface)", "mean_from_the_starting_surface": {"r²SCAN+rVV10": -7.33, "RPBE": -6.71, "rev-vdW-DF2": -7.39}, "methods_on_its_sign": "they agree"}, {"reaction": "H₂O(g) → O(surface) + H₂(g)", "mean_from_the_starting_surface": {"r²SCAN+rVV10": -2.01, "RPBE": -1.45, "rev-vdW-DF2": -1.88}, "methods_on_its_sign": "they agree"}], "taking_off_an_atom": {"about": "The energy to take one atom of the surface into the gas, alone or with ligands from within 5 Å. PET-MAD-S ranked up to 12 unlike atoms that have enough within that reach, mostly with only their own and the nearest others, and DFT relaxed what the easiest of those left behind. That had no further search, so each value is an upper bound on its reaction's energy in this cell. A lone atom was taken from a modified site. Bonds and moves are net changes, since a like atom can drop into the hole. Only these products were tried.", "from_this_surface": [{"leaves_as": "W(g)", "its_unpaired_electrons_in_r²SCAN+rVV10": 6, "energy_eV": {"r²SCAN+rVV10": 9.7, "RPBE": 8.77, "rev-vdW-DF2": 9.94}, "methods_on_the_sign": "they agree", "bonds_cut": {"W–W": 6, "W–O": 1}, "net_bonds_gained_by_the_rest": {"W–O": 1}, "atoms_tried": 2, "largest_move_of_the_rest_Å": 1.09}], "from_the_starting_surface": [{"leaves_as": "W(g)", "its_unpaired_electrons_in_r²SCAN+rVV10": 6, "energy_eV": {"r²SCAN+rVV10": 10.45, "RPBE": 9.5, "rev-vdW-DF2": 10.59}, "methods_on_the_sign": "they agree", "bonds_cut": {"W–W": 6}, "atoms_tried": 1, "largest_move_of_the_rest_Å": 0.06}]}, "the_modified_layer": {"about": "All in r²SCAN+rVV10, as means over each group. For the surface's own atoms, two numbers are the values before and after the modification. Bonds are judged by distance. A back bond joins two of the starting surface's atoms, other than H and terminal groups, and counts as broken once it's 25% longer or another atom has gone into it. ICOHP (more negative for a stronger covalent bond, and not a bond energy) and the bond order ICOBI come from our DFT code's own, still provisional projection, and compare only between bonds of the same elements. Bader's charges are left out where their basins are in doubt. Löwdin's depend on the projection, and show only trends.", "added_atoms": [{"atoms": "1 O, bonded to 3 W", "height_over_those_Å": 1.17, "Bader_charge_e": -1.17, "Löwdin_charge_e": -0.66, "O–W": {"length_Å": 2.05, "ICOHP_eV": -4.21, "ICOBI": 0.52}}], "lowest_and_highest_added_atom_over_the_starting_top_Å": [1.22, 1.22], "mean_distance_to_the_nearest_like_added_atom_Å": {"O": 8.94}, "the_surface's_atoms": [{"atoms": "3 W, bonded to 1 O of the added atoms", "rise_Å": 0.05, "Bader_charge_e": [-0.07, 0.3], "change_of_Löwdin_charge_e": 0.2, "back_bonds_an_atom": {"before": 6.0, "kept": 6.0}, "kept_back_bonds": {"to": "W", "length_Å": [2.717, 2.744], "ICOHP_eV": [-2.6, -2.33], "ICOBI": [0.621, 0.548]}}], "broken_back_bonds_in_the_cell": 0}, "levels_eV": {"work_function_before_and_after": {"r²SCAN+rVV10": [4.93, 4.94], "RPBE": [4.64, 4.65], "rev-vdW-DF2": [5.0, 5.02]}, "its_change": {"r²SCAN+rVV10": 0.0, "RPBE": 0.01, "rev-vdW-DF2": 0.02}}, "other_structures": {"others_that_r²SCAN+rVV10_relaxed_to_within_0.01_to_0.2_eV_a_cell": 0}, "structure": {"about": "Relaxed in r²SCAN+rVV10, in Cartesian Å, and without its 36 deepest atoms.", "cell": [[10.485, 0.0, 0.0], [-3.813, 8.088, 0.0], [0.0, 0.0, 28.0]], "added": ["O 3.06 4.62 12.09"], "others": ["W 4.76 4.70 10.94", "W 1.92 3.36 10.94", "W 2.36 6.12 10.89", "W -0.01 7.39 10.88", "W 6.69 0.66 10.88", "W 7.14 3.38 10.87", "W 1.43 0.68 10.87", "W 7.61 6.05 10.87", "W -0.93 2.02 10.87", "W 5.26 7.41 10.85", "W -0.48 4.70 10.85", "W 4.33 1.93 10.85", "W 3.34 4.04 8.73", "W 0.96 5.38 8.72", "W 3.82 6.73 8.72", "W 2.85 1.35 8.72", "W 5.72 2.70 8.72", "W 6.67 8.08 8.71", "W -1.90 4.04 8.71", "W 8.10 1.35 8.71", "W -1.43 6.74 8.71", "W 6.20 5.38 8.70", "W 0.48 2.69 8.70", "W 1.43 8.09 8.70"]}, "run_times": ["r²SCAN+rVV10 relaxation of the starting surface in our DFT code, with other functionals' single points (60 atoms): 1,754 s on 16 vCPUs (AMD EPYC).", "r²SCAN+rVV10 relaxations of a gas in our DFT code, with other functionals' single points, 5 runs (1 to 3 atoms): 29 to 800 s each on 8 vCPUs (AMD EPYC).", "relaxations with the treatment undone, on the learned potential PET-MAD-S (1.6): 39 s on 32 vCPUs (Intel Xeon).", "r²SCAN+rVV10 relaxations of the surfaces that products leave behind, in our DFT code, with other functionals' single points, 2 runs (59 to 60 atoms): 633 to 2,338 s each on 32 vCPUs (AMD EPYC, Intel Xeon).", "basin hopping on the learned potentials PET-MAD-XS and PET-MAD-S (1.6), 2 runs (61 atoms): 409 to 758 s each on 16 vCPUs (AMD EPYC, Intel Xeon).", "r²SCAN+rVV10 relaxations of a coverage's candidates in our DFT code, with other functionals' single points (61 atoms): 1,263 s on 32 vCPUs (AMD EPYC).", "relaxations with a learned potential, and not DFT, 2 runs (61 atoms): 1 s each on one shared H100."]}